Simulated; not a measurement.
{"formula": "VO", "space_group": "Pmmn", "property": "altermagnetism and spin splitting", "method": {"name": "r²SCAN+U (U = 1 eV on V)", "program": "dft", "known_error": "Its classing of a given order agreed with a second analysis for all 137 antiferromagnets in our tests, so it is as sure as the calculated order and structure."}, "notes": ["In the calculated order, spins are opposed in all of the V–V pairs at 2.95 Å and in none at 3.15 Å. The real crystal's pattern can be another.", "The remaining notes are on the crystal's structure and ground state.", "In our tests on oxides, the gap in r²SCAN with a U missed measured ones by 0.5 eV on average, and was about as often too wide as too narrow.", "r²SCAN+U can choose the wrong magnetic order, or give one to a crystal that really has none."], "caution": "The crystal's structure or ground state is in some doubt; see the notes after the results.", "values": {"is_altermagnet": false, "largest_spin_moment_within_a_sphere_μB": 2.17}, "structure": {"origin_choice": 2, "cell": {"a": 3.149, "b": 4.299, "c": 2.958}, "sites": [["V", "2a", 0.25, 0.25, 0.2146], ["O", "2b", 0.25, 0.75, 0.2818]], "relaxed_in": "r²SCAN+U (U = 1 eV on V)", "starting_structure": "a calculated one from the Materials Project"}, "ground_state": {"method": "r²SCAN+U", "program": "dft", "energy_above_hull_meV_per_atom": 0, "magnetic_order": "antiferromagnetic"}, "notes_on_the_results": {"notes": ["It isn't an altermagnet, since a translation takes one spin's atoms to the other's, which makes the two spins' bands the same at every k-point. None of the orders that were searched is one.", "The remaining notes are on the crystal's structure and ground state.", "The crystal's relaxation began in space group P4/nmm with 4 atoms in the primitive cell, and didn't keep that symmetry.", "The lowest calculated mixture of competing phases rests on the fitted energy of V, with which that metal's compounds are usually off by 0.1 eV for each of its atoms, and seldom by over 0.3. Alloys and other metal-rich compounds of V are left out in r²SCAN+U, and one of them might lower the mixture."]}}